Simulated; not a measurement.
{"formula": "AgCu2PS4", "space_group": "I-42m", "property": "point defect", "of": {"defect": "F on S's site"}, "method": {"name": "r²SCAN supercell at one k-point, searched from several starting structures in PBEsol, corrected for its size, and set against HSE06's band edges", "program": "VASP 6.6.1, with our DFT code for the band edges and the permittivity, and pydefect 0.10.1 for the correction"}, "notes": ["Charges from +1 to −1 were calculated, in a supercell of 48 atoms whose images lie 10.0 Å apart. There, at one mean-value k-point, away from Γ, VASP relaxed twelve defect structures with PBEsol, and then, with r²SCAN, the best at each charge that the defect held. A relaxation stops, often at its first step in the second functional, once it is predicted to gain under 4 meV more in the first or 8 meV in the second, and that gain is counted. One that runs out of steps may have up to 50 meV left. The size correction (after Kumagai and Oba) uses a static permittivity of 9.8 to 10.0 by axis.", "F₂ is taken as no richer than at 1000 K and 1 bar, and all else is at 0 K.", "The remaining notes are on the crystal's structure and ground state.", "r²SCAN puts Cu's and Ag's filled d levels too high, so such a compound's gap is typically 0.6 to 1.1 eV too narrow, and can close."], "caution": "Some of these results are doubtful; see the notes after them.", "values": {"host_band_gap_eV": 2.53, "stable_charges": [1, -1], "transition_levels": [{"charges": "+1/-1", "above_valence_band_eV": 1.2, "below_conduction_band_eV": 1.33}], "formation_energy_with_fermi_level_at_valence_band_top_eV": {"+1": 0.16, "-1": 2.56}, "formation_energy_with_fermi_level_in_mid_gap_eV": 1.3, "growth_for_these_energies": {"favours_the_defect": "most", "chemical_potentials_from_elements_at_0_K_eV": {"F": -3.33, "S": -0.5}, "in_equilibrium_with": ["elemental Ag", "solid Ag₃PS₄ from the Materials Project", "solid Cu₃PS₄ from the Materials Project", "solid Cu₂P₇ from the Materials Project", "solid PF₅ from the Materials Project"]}}, "structure": {"cell": {"a": 5.503, "c": 9.73}, "sites": [["Ag", "2a", 0, 0, 0], ["Cu", "4d", 0, 0.5, 0.25], ["P", "2b", 0, 0, 0.5], ["S", "8i", 0.2139, 0.2139, 0.3722]], "relaxed_in": "r²SCAN", "starting_structure": "a calculated one from the Alexandria database"}, "ground_state": {"method": "r²SCAN", "program": "our DFT code", "energy_above_hull_meV_per_atom": 0, "magnetic_order": "none"}, "notes_on_the_results": {"notes": ["Aligned by the mean electrostatic potential, HSE06's valence-band top lies 0.70 eV below r²SCAN's, and its conduction-band bottom 0.19 eV above r²SCAN's, whose gap is 1.65 eV with the supercell's settings. Unless it is said below, a deep level stays put while those edges move, so its depth changes by that edge's shift.", "The level (+1/−1) takes more than one electron at once (negative U), and there the charge 0 lies 1.10 eV higher by a hydrogen-like estimate.", "At a charge of +1, it has 1 P at 1.59 Å, where S had 1 P at 2.08 Å, 2 Cu at 2.30 Å and 1 Ag at 2.55 Å (of which 1 Ag is now 3.36 Å away and 2 Cu are now 3.33 to 3.44 Å away), and lies 0.7 Å off the site, and 2 Cu atoms have moved 0.7 Å away from the defect's site. At a charge of −1, it has 2 Cu at 2.13 Å and 1 Ag at 2.43 Å, where S had 1 P at 2.08 Å, 2 Cu at 2.30 Å and 1 Ag at 2.55 Å (of which 1 P is now 2.92 Å away), and lies 1.1 Å off the site, and one Ag atom has moved 1.1 Å towards the defect's site.", "Only the nearest neighbours are listed, so longer bonds may be left out. HSE06 often makes so wide a gap too narrow, by a few tenths of an eV or, in the widest, by over 2 eV, so levels may lie further from one edge or both than is given, and one just inside the true gap may be missed. The edges' error also passes into the formation energies of charged states, and of those with a shallow or localised carrier.", "Another form of this crystal is 2 meV per atom lower, so this one may be unstable to a distortion that this supercell can't hold."], "on_the_method": {"known_error": "Twenty donors' levels were 0.15 eV from measured ones on average, but the seven deeper than 0.1 eV were 0.4 off and the worst 1.4; formation energies were 0.5 eV off for Schottky and Frenkel pairs, nearly all in halides, and a like calculation of neutral oxygen vacancies was 0.8 eV off."}}, "run_times": {"this_property": ["Our DFT code, r²SCAN single point (8 atoms, 75 k-points): 4 s on 4 vCPUs (AMD EPYC).", "Our DFT code, HSE06 single point with band energies (8 atoms, 75 k-points, bands at 3 k-points): 39 s on 16 vCPUs (AMD EPYC).", "Our DFT code, r²SCAN single point with band energies (8 atoms, 147 k-points, bands at 4 k-points): 10 s on 4 vCPUs (AMD EPYC).", "Our DFT code, r²SCAN DFPT Γ-point phonons, permittivity and Born charges with their ground state (8 atoms, 5×5×5 k-mesh, further k-points of its own for the field's response): 34 s on 16 vCPUs (AMD EPYC).", "pydefect, finite-size charge corrections, 11 runs: 2 to 3 s each on 4 vCPUs (AMD EPYC), summing to 28 s.", "Its runs, timed or not, include those on the perfect crystal, and any on an element, but not those behind its hull of competing phases."]}}